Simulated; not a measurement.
{"formula": "Zr(SO4)2", "space_group": "Pnma", "property": "band gap under pressure", "method": {"name": "r²SCAN, from cells of slightly less and more volume with the shape and atoms relaxed, at 0 K", "program": "dft", "known_error": "In our tests of r²SCAN on nine mostly stiff crystals without moments, the gap's dE/d ln V was on average 1.0 eV from the measured one and its dE/dP 7 meV per GPa, though a soft crystal's error per GPa can be many times that."}, "notes": ["The remaining notes are on the crystal's structure and ground state.", "The gap in r²SCAN is typically 20 to 30% too narrow, by our tests."], "caution": "Some of these results are doubtful; see the notes after them.", "structure": {"cell": {"a": 8.628, "b": 5.472, "c": 10.974}, "sites": [["Zr", "4c", 0.2448, 0.25, 0.1038], ["S", "4c", 0.1469, 0.25, 0.4075], ["S", "4c", 0.4989, 0.25, 0.6553], ["O", "4c", 0.0693, 0.25, 0.9675], ["O", "4c", 0.1081, 0.25, 0.747], ["O", "4c", 0.2613, 0.25, 0.3081], ["O", "4c", 0.4879, 0.25, 0.1428], ["O", "8d", 0.1052, 0.5334, 0.1622], ["O", "8d", 0.1672, 0.0297, 0.4825]], "relaxed_in": "r²SCAN", "starting_structure": "a calculated one from the Materials Project"}, "values": {"gap_slope_with_pressure_meV_per_GPa": 29.9, "gap_slope_with_log_volume_eV": -2.48, "least_direct_gap_slope_with_log_volume_eV": null, "hydrostatic_bulk_modulus_GPa": 82.8}, "ground_state": {"method": "r²SCAN", "program": "dft", "energy_above_hull_meV_per_atom": 0, "band_gap_eV": 4.28, "magnetic_order": "none"}, "notes_on_the_results": {"notes": ["With 2% less and more volume (steps of 0.02 in ln V), and the shape and atoms relaxed, the pressure changes by +1.77 and −1.54 GPa, which is a bulk modulus of 82.8 GPa. Each 1% of volume changes a by 0.32%, b by 0.28% and c by 0.40%.", "The r²SCAN gap changes by +49 meV when squeezed and by −50 meV when stretched, so dE/d ln V is −2.48 eV and dE/dP is 29.9 meV per GPa.", "The least direct gap changes by +48 meV when squeezed and by −57 meV when stretched. Those make no single slope. The squeezed side alone gives a dE/d ln V of −2.40 eV and the stretched side −2.83, and neither counts as a result."]}, "run_times": {"this_property": ["r²SCAN relaxation in a fixed cell, 8 runs (44 atoms, 90 k-points): from 19 s (1 step) to 75 s (7 steps) on 16 vCPUs (AMD EPYC), summing to 5.8 min.", "r²SCAN single point with band energies, 3 runs (44 atoms): from 11 s (16 k-points, bands at 17 k-points) to 23 s (24 k-points, bands at 54 k-points) on 16 vCPUs (AMD EPYC), summing to 54 s.", "Together these used 1.8 vCPU-hours."]}}